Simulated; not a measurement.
{"formula": "Ba2GeS4", "space_group": "Ama2", "property": "relaxed structure and formation energy", "method": {"name": "r²SCAN+rVV10", "program": "dft"}, "notes": ["A learned potential took the relaxation's first steps, and DFT finished it. No distortion of lower symmetry was looked for, except any that an order of spins or orbitals brings, so the crystal may be unstable against one.", "The hull is built from a list of measured and predicted phases of these elements, in the same method. Most of those were relaxed by a learned potential and then loosely by DFT, which in a few left the potential's cell as it was.", "A label such as Ba1 counts that element's sites, in the structure's order.", "The formation energy is relative to bcc Ba, diamond Ge and orthorhombic S₈.", "The gap in r²SCAN+rVV10 is typically 20 to 30% too narrow, by our tests."], "structure": {"cell": {"a": 10.172, "b": 10.58, "c": 7.438}, "sites": [["Ba", "4a", 0, 0, 0], ["Ba", "4b", 0.25, 0.1827, 0.4504], ["Ge", "4b", 0.25, 0.2799, 0.966], ["S", "4b", 0.25, 0.0922, 0.8302], ["S", "4b", 0.25, 0.4219, 0.7437], ["S", "8c", 0.0694, 0.2905, 0.1342]], "relaxed_in": "r²SCAN+rVV10", "before_relaxation": {"source": "a calculated one from the Open Quantum Materials Database", "space_group": "Ama2", "cell": {"a": 10.311, "b": 10.785, "c": 7.513}, "sites": [["Ba", "4a", 0, 0, 0], ["Ba", "4b", 0.25, 0.1806, 0.4464], ["Ge", "4b", 0.25, 0.2763, 0.9622], ["S", "4b", 0.25, 0.0902, 0.8264], ["S", "4b", 0.25, 0.419, 0.742], ["S", "8c", 0.0707, 0.2844, 0.1316]]}}, "values": {"formation_energy_eV_per_atom": -1.687, "energy_above_hull_meV_per_atom": 50, "cohesive_energy_eV_per_atom": 4.66, "band_gap_eV": 2.99, "gap_is_direct": false, "least_direct_gap_eV": 3.16, "density_g_per_cm3": 3.95, "volume_Å3_per_atom": 28.59, "magnetic_order": "none", "dimensions_of_bonding": 3, "is_polar": true, "nearest_neighbours_Å": {"Ge–S": 2.23, "Ba–S": 2.98}, "neighbours": {"Ba1": "8 S at 3.00 to 3.58 Å [distorted BaS₈ triangular dodecahedron]", "Ba2": "7 S at 2.98 to 3.54 Å", "Ge": "4 S at 2.23 Å [GeS₄ tetrahedron, angles 105 to 112°]", "S1": "1 Ge at 2.23 Å and 3 Ba (1 at 2.98 and 2 at 3.00 Å)", "S2": "1 Ge at 2.23 Å and 4 Ba (1 at 3.16, 2 at 3.23 and 1 at 3.34 Å)", "S3": "1 Ge at 2.23 Å and 4 Ba at 3.20 to 3.58 Å"}, "shortest_distances_of_other_pairs_Å": {"Ba–Ge": 3.75}, "lowest_mixture_of_other_formulas": [{"formula": "Ba3GeS5", "space_group": "Pnma", "share_of_atoms": 0.643, "formation_energy_eV_per_atom": -1.904, "structure_is_from": "the Materials Project"}, {"formula": "BaGeS3", "space_group": "P2_1/c", "share_of_atoms": 0.357, "formation_energy_eV_per_atom": -1.35, "structure_is_from": "the Materials Project"}], "energy_above_that_mixture_meV_per_atom": 19}, "measured": ["Measured on Ba2GeS4 (orthorhombic, Pnma): density 4.185 g/cm³ (calculated from X-ray cell).", "Measured on Ba2GeS4 (orthorhombic, Pnma): density 4.15 g/cm³.", "Measured on Ba2GeS4 (Pnma): volume 26.92 Å³/atom (diffraction)."], "notes_on_the_results": {"notes": ["Through its 8 S, Ba1 shares faces with 2 Ba, edges with 6 Ba and 2 Ge, and corners with 4 Ba and 4 Ge. Through its 7 S, Ba2 shares faces with 2 Ba, edges with 4 Ba and 2 Ge, and corners with 6 Ba and 3 Ge. Through its 4 S, Ge shares edges with 4 Ba, and corners with 7 Ba.", "The crystal lies 50 meV per atom above another structure of this formula, one built by analogy with a form of Sr₂GeS₄, in space group P2_1/m. That structure has a formation energy of −1.738 eV per atom and 27.3 Å³ per atom, and is listed with 14 atoms in its primitive cell. On its own mesh of k-points, that structure's gap is 2.8 eV in r²SCAN+rVV10.", "Another structure of this formula, a measured one (COD 1538526) in space group Pnma, lies 35 meV per atom below the crystal.", "No moments survive from a start with parallel spins.", "The band gap is indirect, from Γ to the zone-boundary point k = (0, 1, 0). The least direct gap lies at the zone-boundary point k = (0, 1, 0). Here k is in the reciprocal axes of the conventional cell."], "on_the_method": {"known_error": "On compounds with a large volume per atom in our tests, it missed measured formation enthalpies by 0.06 eV per atom and volumes by 1.7% on average. Its competing phases and elements may have used any of our builds. Put on one zero, their energies agreed within 0.13 meV per atom in nine of ten, but about one magnetic run in fifty ended in another state."}}, "run_times": {"relaxation_and_ground_state": ["The learned potential PET-MAD, first guess at the structure, which DFT may not use (14 atoms): 12 s on 4 vCPUs (AMD EPYC).", "r²SCAN+rVV10 single point, 2 runs (14 atoms): 23 s (32 k-points, spin-polarised) and 23 s (96 k-points) on 4 vCPUs (AMD EPYC).", "r²SCAN+rVV10 relaxation (14 atoms, 32 k-points, 5 steps): 11 s on 16 vCPUs (AMD EPYC).", "r²SCAN+rVV10 single point with band energies (14 atoms, 32 k-points, bands at 54 k-points): 13 s on 16 vCPUs (AMD EPYC).", "r²SCAN+rVV10 single point with band energies (14 atoms, 32 k-points, bands at 8 k-points): 13 s on 4 vCPUs (AMD EPYC).", "Together these used 11 vCPU-minutes."]}}